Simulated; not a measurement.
{"formula": "Mg3In2S6", "space_group": "P3m1", "property": "relaxed structure and formation energy", "method": {"name": "r²SCAN+rVV10", "program": "dft"}, "notes": ["A learned potential took the relaxation's first steps, and DFT finished it. No distortion of lower symmetry was looked for, except any that an order of spins or orbitals brings, so the crystal may be unstable against one.", "The hull is built from a list of measured and predicted phases of these elements, in the same method. Most of those were relaxed by a learned potential and then loosely by DFT, which in a few left the potential's cell as it was.", "A label such as Mg1 counts that element's sites, in the structure's order.", "The formation energy is relative to hcp Mg, fcc In and orthorhombic S₈.", "Our list of phases has no other structure of this formula, so none was compared.", "The gap in r²SCAN+rVV10 is typically 20 to 30% too narrow, by our tests."], "structure": {"cell": {"a": 4.072, "c": 17.593}, "sites": [["Mg", "1a", 0, 0, 0], ["Mg", "1a", 0, 0, 0.3952], ["Mg", "1b", "1/3", "2/3", 0.5726], ["In", "1b", "1/3", "2/3", 0.1909], ["In", "1c", "2/3", "1/3", 0.7864], ["S", "1a", 0, 0, 0.2218], ["S", "1a", 0, 0, 0.5363], ["S", "1a", 0, 0, 0.8636], ["S", "1b", "1/3", "2/3", 0.0452], ["S", "1b", "1/3", "2/3", 0.3572], ["S", "1b", "1/3", "2/3", 0.7146]], "relaxed_in": "r²SCAN+rVV10", "before_relaxation": {"source": "a calculated one from the Alexandria database", "space_group": "P3m1", "cell": {"a": 4.105, "c": 17.844}, "sites": [["Mg", "1a", 0, 0, 0], ["Mg", "1a", 0, 0, 0.398], ["Mg", "1b", "1/3", "2/3", 0.5743], ["In", "1b", "1/3", "2/3", 0.1903], ["In", "1c", "2/3", "1/3", 0.7875], ["S", "1a", 0, 0, 0.226], ["S", "1a", 0, 0, 0.5386], ["S", "1a", 0, 0, 0.8646], ["S", "1b", "1/3", "2/3", 0.0455], ["S", "1b", "1/3", "2/3", 0.3605], ["S", "1b", "1/3", "2/3", 0.7161]]}}, "values": {"formation_energy_eV_per_atom": -1.184, "energy_above_hull_meV_per_atom": 106, "cohesive_energy_eV_per_atom": 3.84, "band_gap_eV": 1.66, "gap_is_direct": false, "least_direct_gap_eV": 1.83, "density_g_per_cm3": 3.25, "volume_Å3_per_atom": 22.97, "magnetic_order": "none", "dimensions_of_bonding": 3, "is_polar": true, "nearest_neighbours_Å": {"Mg–S": 2.4, "In–S": 2.41}, "neighbours": {"Mg1 and Mg3": "4 S at 2.40 to 2.50 Å [MgS₄ tetrahedron, angles 105 to 113°]", "Mg2": "5 S (3 at 2.44, 1 at 2.48 and 1 at 3.05 Å) [distorted MgS₅ trigonal bipyramid]", "In1": "5 S (3 at 2.41, 1 at 2.56 and 1 at 2.93 Å)", "In2": "6 S (3 at 2.67 and 3 at 2.72 Å) [InS₆ octahedron, angles 82 to 99°]", "S1": "3 In at 2.41 Å and 1 Mg at 3.05 Å", "S2": "4 Mg (3 at 2.44 and 1 at 2.48 Å)", "S3 and S6": "1 Mg at 2.40 to 2.50 Å and 3 In at 2.67 to 2.72 Å", "S4": "3 Mg at 2.48 Å and 1 In at 2.56 Å", "S5": "3 Mg at 2.44 Å and 1 In at 2.93 Å"}, "shortest_distances_of_other_pairs_Å": {"Mg–Mg": 3.91}, "lowest_mixture_of_other_formulas": [{"formula": "MgIn2S4", "space_group": "Fd-3m", "share_of_atoms": 0.636, "formation_energy_eV_per_atom": -1.055, "structure_is_from": "the Materials Project"}, {"formula": "MgS", "space_group": "Fm-3m", "share_of_atoms": 0.364, "formation_energy_eV_per_atom": -1.699, "structure_is_from": "the Materials Project"}], "energy_above_that_mixture_meV_per_atom": 106}, "notes_on_the_results": {"notes": ["Through its 4 S, Mg1 shares corners with 6 Mg (Mg–S–Mg 110°) and 6 In. Through its 5 S, Mg2 shares edges with 3 In, and corners with 9 Mg (Mg–S–Mg 105 to 113°). Through its 4 S, Mg3 shares corners with 9 Mg (Mg–S–Mg 105 to 113°) and 3 In. Through its 5 S, In1 shares edges with 3 Mg, and corners with 3 Mg and 6 In (In–S–In 115°). Through its 6 S, In2 shares edges with 6 In, and corners with 6 Mg.", "No moments survive from a start with parallel spins.", "The band gap is indirect, from a point near k = (0.13, 0.13, 0.49) to Γ. The least direct gap lies at Γ. Here k is in the reciprocal axes of the conventional cell."], "on_the_method": {"known_error": "On compounds with a large volume per atom in our tests, it missed measured formation enthalpies by 0.06 eV per atom and volumes by 1.7% on average. Its competing phases and elements may have used any of our builds. Put on one zero, their energies agreed within 0.13 meV per atom in nine of ten, but about one magnetic run in fifty ended in another state."}}, "run_times": {"relaxation_and_ground_state": ["The learned potential PET-MAD, first guess at the structure, which DFT may not use (11 atoms): 14 s on 4 vCPUs (AMD EPYC).", "r²SCAN+rVV10 single point (11 atoms, 36 k-points, spin-polarised): 17 s on 4 vCPUs (AMD EPYC).", "r²SCAN+rVV10 relaxation, 2 runs (11 atoms, 36 k-points): 10 s (4 steps) and 17 s (8 steps) on 4 vCPUs (AMD EPYC).", "r²SCAN+rVV10 relaxation (11 atoms, 225 k-points, 2 steps): 7 s on 16 vCPUs (AMD EPYC).", "r²SCAN+rVV10 single point with band energies (11 atoms, 36 k-points, bands at 60 k-points): 8 s on 16 vCPUs (AMD EPYC).", "r²SCAN+rVV10 single point with band energies, 3 runs (11 atoms, 36 k-points): from 11 s (bands at 21 k-points) to 20 s (bands at 45 k-points) on 4 vCPUs (AMD EPYC), summing to 50 s.", "Together these used 11 vCPU-minutes."]}}